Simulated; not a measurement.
{"formula": "Zr3CTe3", "space_group": "P2_1/m", "property": "Bader charges", "method": {"name": "r²SCAN, with Bader's analysis of the density", "program": "our DFT code", "known_error": "In our tests on over 100 crystals, our DFT code's and VASP's mean charges of an element differed by 0.01 e in the median, and by about 0.3 e at most, in perchlorates, where our DFT code's match a calculation with all the electrons."}, "notes": ["Sites are numbered by element in the order of the structure's list, and are given only where an element's atoms differ by 0.05 e or more.", "A Bader charge is not an oxidation state: in a salt it's usually smaller, and in an alloy it also counts how the atoms share the space.", "Our own script averages the atoms' charges, and gives any maximum of the density on a bond between two like atoms of a non-metal or metalloid to those atoms.", "Electrons between the atoms, as in an electride, count as an atom's unless the density has a maximum there.", "The values leave out spin–orbit coupling."], "structure": {"cell": {"a": 8.034, "b": 3.695, "c": 11.058, "beta": 91.47}, "sites": [["Zr", "2e", 0.0897, 0.25, 0.3999], ["Zr", "2e", 0.1125, 0.25, 0.8217], ["Zr", "2e", 0.7009, 0.25, 0.3842], ["C", "2e", 0.1151, 0.25, 0.615], ["Te", "2e", 0.1466, 0.25, 0.1269], ["Te", "2e", 0.6186, 0.25, 0.632], ["Te", "2e", 0.6227, 0.25, 0.1287]], "relaxed_in": "r²SCAN", "starting_structure": "a calculated one from the Alexandria database"}, "values": {"mean_charges_e": {"Zr": 1.69, "C": -2.25, "Te": -0.94}, "charges_of_unlike_sites_e": {"Te1": -0.91, "Te2": -1.04, "Te3": -0.86}, "mean_basin_volumes_Å3": {"Zr": 14.5, "C": 16.9, "Te": 34.6}}, "ground_state": {"method": "r²SCAN", "program": "our DFT code", "energy_above_hull_meV_per_atom": 40, "magnetic_order": "none"}, "run_times": {"this_property": ["Our DFT code, r²SCAN single point with Bader charges (14 atoms, 252 k-points): 23 s on 16 vCPUs (AMD EPYC)."]}}